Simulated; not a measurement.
{"formula": "Bi12TiO20", "space_group": "I23", "property": "vacancy", "of": {"defect": "O vacancy", "site": ["O", "24f", 0.0125, 0.3667, 0.7479], "charge": 0}, "method": {"name": "r²SCAN supercell, relaxed in a fixed cell", "program": "dft", "known_error": "In 25 pure metals the vacancy's energy was 0.3 eV from the measured one on average and up to 1.1 eV off, and O's in twelve oxides 0.8 eV and up to 1.9; no alloy or metallic compound was checked, and of magnetic compounds only two oxides, whose O vacancies were 0.3 and 0.9 eV too high."}, "notes": ["It is in a supercell of 66 atoms that repeats every 10.2 Å.", "In the compound the chemical potential of O is at most its element's, and wherever it is lower, the vacancy costs less by as much.", "Only the neutral defect was calculated, though in a crystal with a gap a charged one may cost less.", "An element's sites are numbered in the order in which the structure lists them.", "The values leave out spin–orbit coupling.", "The remaining notes are on the crystal's structure and ground state.", "With spin–orbit coupling a gap in r²SCAN is usually too narrow, so it needn't be nearer the real one than the gap without."], "caution": "The crystal's structure or ground state is in some doubt; see the notes after the results.", "structure": {"cell": {"a": 10.216}, "sites": [["Bi", "24f", 0.0159, 0.1769, 0.3189], ["Ti", "2a", 0, 0, 0], ["O", "8c", 0.1932, 0.1932, 0.1932], ["O", "8c", 0.3967, 0.3967, 0.3967], ["O", "24f", 0.0125, 0.3667, 0.7479]], "relaxed_in": "r²SCAN", "starting_structure": "a calculated one from the Materials Project"}, "values": {"formation_energy_with_its_atom_put_in_its_element_eV": 3.27, "the_same_with_no_atom_moved_eV": 3.6, "element_as": "O₂ molecules", "change_of_net_moment_muB": 0.0}, "ground_state": {"method": "r²SCAN", "program": "dft", "energy_above_hull_meV_per_atom": 0, "magnetic_order": "none"}, "notes_on_the_results": {"notes": ["Of the sites that DFT relaxed, the cheapest is O3.", "Relaxing moves the nearest atoms: 2 Bi by 0.02 to 0.22 Å inwards.", "The crystal's gap in r²SCAN is 2.86 eV, and the vacancy leaves 2.0 electrons in it, about 1.3 eV above the valence band.", "A learned potential (PET-OMat) gave DFT its first guesses, and found no other low minimum by pushing the atoms around this vacancy. Also relaxed: O1, 0.65 eV higher (its largest move is Bi's 0.16 Å and its highest filled level lies about 1.0 eV above the valence band). A further site was relaxed only with that potential, which puts O2 higher, though it can misrank them.", "The remaining notes are on the crystal's structure and ground state.", "The ground state's band edges weren't searched for again with spin–orbit coupling, so its gap with that may be too wide.", "Without spin–orbit coupling, a wide gap in r²SCAN of an oxide of Bi is typically within about 10% of the measured edge of absorption."]}, "run_times": {"this_property": ["The learned potential PET-OMat, relaxations of a supercell with a vacancy (65 atoms, 3 defect positions): 54 s on 16 vCPUs (AMD EPYC).", "r²SCAN relaxation in a fixed cell, 4 runs (2×2×2 k-mesh): from 33 s (65 atoms, 9 steps) to 45 s (65 atoms, 8 steps) on 16 vCPUs (AMD EPYC), summing to 2.6 min.", "r²SCAN single point, 8 runs (65 atoms): from 26 s (2×2×2 k-mesh, spin-polarised) to 58 s (3×3×3 k-mesh) on 16 vCPUs (AMD EPYC), summing to 4.8 min.", "r²SCAN single point, 3 runs: from 16 s (33 atoms, 16 k-points) to 45 s (65 atoms, 2×2×2 k-mesh) on 4 vCPUs (AMD EPYC), summing to 87 s.", "Together these used 2.3 vCPU-hours.", "Its runs, timed or not, include those on the perfect crystal, but not any shared ones behind its element's energy."]}}